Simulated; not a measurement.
{"formula": "C4H18Cl2CuN10O2", "space_group": "P-1", "property": "magnetic ground state among collinear orders", "method": {"name": "r²SCAN+rVV10", "program": "dft", "known_error": "On insulators without a U in our tests, it told rightly whether a magnet has a net moment or is an antiferromagnet in 124 of 135, missed measured ordered moments by 0.4 μB on average, and gave an order to 9 of 22 that really have none. Its competing phases and elements may have used any of our builds. Put on one zero, their energies agreed within 0.13 meV per atom in nine of ten, but about one magnetic run in fifty ended in another state."}, "notes": ["The moments are spins alone, and a site's is that within a sphere whose radius is about 0.4 of its atom's shortest bond.", "A label such as N4 counts that element's sites, in the structure's order.", "Without a U, the gap in r²SCAN+rVV10 of a compound with moments on an open d shell can be several times too narrow."], "caution": "Some of these results are doubtful; see the notes after them.", "values": {"magnetic_order": "antiferromagnetic", "kind_of_order_is_decided_in_this_method": false, "net_moment_μB_per_formula_unit": 0.0, "site_moments_μB": {"Cu": [0.66, -0.66], "N4": [0.03, -0.03], "N5": [0.03, -0.03], "N6": [0.03, -0.03], "N7": [0.03, -0.03]}, "list_of_orders": [{"order": "spins opposed in all of the Cu–Cu pairs at 3.45 Å, all at 3.75 Å, none at 8.42 Å and none at 11.00 Å", "energy_meV_per_magnetic_atom": -0.2}, {"order": "spins opposed in all of the Cu–Cu pairs at 3.45 Å, all at 3.75 Å, none at 8.42 Å and all at 11.00 Å", "energy_meV_per_magnetic_atom": -0.2}, {"order": "the ground state's order (spins opposed in all of the Cu–Cu pairs at 3.45 Å, all at 3.75 Å, all at 8.42 Å and all at 11.00 Å)", "energy_meV_per_magnetic_atom": -0.2}, {"order": "spins opposed in all of the Cu–Cu pairs at 3.45 Å, all at 3.75 Å, all at 8.42 Å and none at 11.00 Å", "energy_meV_per_magnetic_atom": -0.2}, {"order": "parallel spins", "energy_meV_per_magnetic_atom": 0}]}, "structure": {"cell": {"a": 6.454, "b": 9.39, "c": 12.528, "alpha": 101.97, "beta": 106.5, "gamma": 105.25}, "sites": [["Cu", "2i", 0.2033, 0.431, 0.4394], ["C", "2i", 0.0437, 0.4702, 0.2073], ["C", "2i", 0.0109, 0.2034, 0.2053], ["C", "2i", 0.3938, 0.6562, 0.6741], ["C", "2i", 0.3099, 0.3835, 0.6703], ["O", "2i", 0.2072, -0.0199, 0.6086], ["O", "2i", 0.3165, 0.8652, 0.0754], ["N", "2i", 0.0323, 0.6864, 0.8455], ["N", "2i", 0.051, 0.9371, 0.871], ["N", "2i", 0.0032, 0.4473, 0.8673], ["N", "2i", 0.1561, 0.5333, 0.3191], ["N", "2i", 0.1052, 0.2353, 0.3182], ["N", "2i", 0.3218, 0.6286, 0.5611], ["N", "2i", 0.217, 0.3247, 0.557], ["N", "2i", 0.397, 0.5409, 0.7245], ["N", "2i", 0.3329, 0.2984, 0.7436], ["N", "2i", 0.4664, 0.7998, 0.751], ["H", "2i", -0.0246, 0.3339, 0.8303], ["H", "2i", 0.0399, 1.0278, 0.8412], ["H", "2i", 0.1104, 0.7262, 0.9348], ["H", "2i", 0.1989, 0.6507, 0.3418], ["H", "2i", 0.1477, 0.9594, 0.9558], ["H", "2i", 0.1379, 0.1428, 0.3406], ["H", "2i", 0.1369, 0.499, 0.9443], ["H", "2i", 0.1441, 0.2072, 0.5312], ["H", "2i", 0.3249, 0.7265, 0.5381], ["H", "2i", 0.2016, -0.0919, 0.6539], ["H", "2i", 0.3087, 0.8628, 0.1517], ["H", "2i", 0.4431, 0.8302, 0.0678], ["H", "2i", 0.265, 0.181, 0.7077], ["H", "2i", 0.3632, 0.009, 0.6076], ["H", "2i", 0.5471, 0.8894, 0.7266], ["H", "2i", 0.4747, 0.5774, 0.814], ["H", "2i", 0.3708, 0.3436, 0.8305], ["H", "2i", 0.4626, 0.1895, 0.1628], ["Cl", "2i", 0.2523, 0.9125, 0.3225], ["Cl", "2i", 0.3617, 0.2957, 1.0059]], "relaxed_in": "r²SCAN+rVV10", "starting_structure": "a measured one from the Crystallography Open Database"}, "ground_state": {"method": "r²SCAN+rVV10", "program": "dft", "energy_above_hull_meV_per_atom": 53}, "notes_on_the_results": {"notes": ["By their coarse meshes of k-points, the list's energies can be several meV off.", "The lowest orders that were compared lie within 1 meV per magnetic atom of each other, so in this method the crystal would order only below about 10 K, if at all, unless other pairs of spins couple more strongly.", "The crystal's relaxation moved far from the starting structure.", "Its volume ends 7% smaller than in the measured structure from which it began. The calculation leaves out thermal and zero-point expansion.", "The magnetic order is undecided, since the lowest states are too close to rank with confidence. One of them has a net moment of 1.0 μB per formula unit, and the values are for another. Spins are opposed in all of the Cu–Cu pairs at 3.45 Å and in all at 3.75 Å. The spins form alternating (1 0 −1) layers, 2.9 to 3.2 Å apart.", "This is the lowest state found from 22 collinear starts. The list's distances and energies, per Cu, are from rougher runs with fewer k-points, on the structure relaxed from parallel spins. With the full k-points, and relaxed only where that promised a gain, this state lies 0.2 meV per Cu below parallel spins. Relaxing this order promised next to no gain, so its structure is the one to which the parallel start relaxed. The list leaves out further states, from −0.2 up."]}}